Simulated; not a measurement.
{"formula": "Ba2AgRuO6", "space_group": "Pmmn", "property": "altermagnetism and spin splitting", "method": {"name": "r²SCAN", "program": "dft", "known_error": "Its classing of a given order agreed with a second analysis for all 137 antiferromagnets in our tests, so it is as sure as the calculated order and structure."}, "notes": ["These values belong to the calculated collinear order, which may well not be the real one, and another order would have others.", "In the calculated order, spins are opposed in all of the Ru–Ru pairs at 5.84 Å and in none at 5.85 Å. The real crystal's pattern can be another.", "The remaining notes are on the crystal's structure and ground state.", "Without a U, r²SCAN can turn an insulating oxide or halide with moments into a metal.", "r²SCAN can give a metal moments that are too large, or that the real one lacks, and can choose the wrong order."], "caution": "The crystal's structure or ground state is in some doubt; see the notes after the results.", "values": {"is_altermagnet": false, "largest_spin_moment_within_a_sphere_μB": 0.85}, "structure": {"origin_choice": 2, "cell": {"a": 5.873, "b": 8.324, "c": 5.837}, "sites": [["Ag", "2a", 0.25, 0.25, 0.2416], ["Ba", "4e", 0.25, 0.5009, 0.7447], ["Ru", "2b", 0.25, 0.75, 0.2472], ["O", "4e", 0.25, 0.5228, 0.2779], ["O", "4f", 0.5043, 0.25, 0.5416], ["O", "4f", 0.5366, 0.25, 0.0041]], "relaxed_in": "r²SCAN", "starting_structure": "a calculated one from the Alexandria database"}, "ground_state": {"method": "r²SCAN", "program": "dft", "energy_above_hull_meV_per_atom": 50, "magnetic_order": "antiferromagnetic"}, "notes_on_the_results": {"notes": ["It isn't an altermagnet, since a translation takes one spin's atoms to the other's, which makes the two spins' bands the same at every k-point. None of the orders that were searched is one.", "The remaining notes are on the crystal's structure and ground state.", "The crystal's relaxation began in space group Fm-3m with 10 atoms in the primitive cell, and didn't keep that symmetry.", "Against the structure on which the magnetic orders were first compared, the lowest one's relaxation shifts atoms by up to 0.17 Å.", "The ground state leaves out spin–orbit coupling, which is strong on Ru, and can change or remove the moments, and with them the order and any gap."]}}